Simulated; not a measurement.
{"step": "Ir(CH2CHCHCH2)(Cp)* + O* → Ir(Cp)* + CH2CHCHCH2O*", "covered_by": "O*, 14 in the cell, or 7.7 a nm²", "abbreviations": {"Cp": "cyclopentadienyl, C5H5"}, "face": "Ir(211)", "about": "Part of a network of reactions for the thermal atomic layer deposition of Ir on itself. The slab was cut from the crystal at rev-vdW-DF2's lattice (a = 3.859 Å), and is 8.5 Å thick, with its lowest 50% of atoms held. It has (111) terraces three atoms wide, between (100) steps. In rev-vdW-DF2's tests of this slab with Cl, CO and an adatom, a finer k-mesh than the energies' moved an energy of adsorption by up to 0.008 eV (0.4%), a wider cell (where the site was the same) by 0.009 eV (0.5%), and more held layers by 0.02 eV (1.2%), where the percentages are of those energies' mean size.", "method": "Plane-wave PAW DFT in our DFT code. rev-vdW-DF2 made the structures and vibrations, from starts that learned potentials proposed, and r²SCAN+rVV10, optB88-vdW and RPBE are single points on those structures. optB88-vdW is close kin to rev-vdW-DF2, so their agreement shows little. RPBE has no dispersion, so it binds large fragments too weakly, to the slab and to each other. A star marks what is adsorbed. Energies are electronic, with no zero-point energy unless they say so. PET-MAD ran with D3 dispersion. The slab is Ir120, with its lowest 60 atoms held, in a cell of 1.82 nm² by 27.5 Å, with a dipole correction. Its k-mesh is 2×2 shifted for structures and 2×2 shifted for energies, which are extrapolated from a Gaussian smearing of 0.2 eV. Each energy had a search for lower electronic states. rev-vdW-DF2's also tested for a magnet, and the other methods have spin only where it found one. In a bond or a structure the slab's atoms are marked (s) and the layer's (l), and z is from the slab's highest atom under the layer alone. Atoms count as bonded within 1.22 times the sum of their covalent radii plus 0.1 Å, and hollows of different stacking aren't told apart. Wavenumbers are with the slab held still, so by the reduced mass the stretch of a bond to one of its atoms is too low, by up to about half where that atom is much the lighter. The layer is held still too, so the stretch of a heavy atom's bond to one of its light atoms can be several times too low. The layer's copies are spectators, and whatever the equation names is added to them. Every structure has that same count, which stay whole on the slab but are arranged anew, and its energy is taken against the layer alone, as its own search arranged it, which needn't be the lowest way. What is added can squeeze the spectators into the rest of a small cell, which can cost more than on a wide face at this coverage. Only a metal atom that is added, bare or in a complex, may bond to spectators, and not if one of its ligands is their like. Any other bond to one counts as another species, and so as another step. Whether such a layer would form, or last at a process's temperature, isn't tested here. Each reactant and product is at its lowest found, in a cell of its own with the whole layer. But Ir(CH2CHCHCH2)(Cp)* was sought by landing the free molecule, so a lower form may lie behind a barrier. A path may pass through such a form, and the values still count from the given one.", "the_layer_alone_in_rev-vdW-DF2": {"copies_by_their_bonds": {"O to 2 Ir": 10, "O to 3 Ir": 4}}, "search": "The learned potential PET-MAD began 64 scans, and refined the lowest. DFT tried 1 of its lowest paths, and a lower one may exist. Moves between sites, of the spectators too, are taken to be faster than the step.", "known_errors": ["Against 15 barriers of small molecules on Ru, Rh, Ir and NiAl, derived from measurements (three are those of functionals that match molecular beams, one of them RPBE), the mean absolute error was 0.41 eV (46% of the mean size) in rev-vdW-DF2, 0.50 (55%) in r²SCAN+rVV10, 0.35 (39%) in optB88-vdW and 0.16 (18%) in RPBE. On average rev-vdW-DF2 put the 7 from the gas 0.56 eV (77%) too low, the 5 splittings on the surface 0.29 eV (31%) too low and the 3 recombinations 0.28 eV (22%) too high. In rev-vdW-DF2, 29 differences between them of over 0.2 eV (0.87 on average) were 58% off, and 86% had the right sign. So rev-vdW-DF2 missed our pass mark (0.2 eV and 25%, with differences under 50% off and 85% right in sign). RPBE met it. Trends between faces are barely tested. No measured case had a halogen, a precursor or a large ligand, or was on Mo or a silicide.", "In all 26 whole reactions that were checked against tabulated enthalpies (of metal halides, carbonyls and RuO₄), all four methods put the way from the gaseous precursor to the film too far uphill, by a mean 1.6 to 1.9 eV a molecule (47% to 57% of the mean size). Their spread doesn't show this error, and how it's shared among the steps is unknown.", "That check is of clean faces. Among spectators only two values were checked, water's binding among O on Ru and CO's barrier to burning among O on Rh (with 0.44 of a layer, against the measured 0.5), and the mean absolute error was 0.18 eV (20% of the mean size) in rev-vdW-DF2, 0.33 (37%) in r²SCAN+rVV10, 0.18 (21%) in optB88-vdW and 0.27 (30%) in RPBE. These are too few for a pass.", "A lower arrangement may exist. A fragment that is no step's reactant has seldom had such a start.", "Of 161 random states and tops on covered faces, a search twice as long from another seed found one lower by over 0.1 eV for 29 (18%), by 1.12 eV at most, and only a higher one for 25. It found one for 1 of the 2 that had none.", "In 14 random cases with no spin in the narrower cells, VASP's r²SCAN+rVV10 gave the saddles' heights over their two ends within 0.008 eV of this program's on average (1.0% of their mean size), and 0.04 eV at worst."], "outcome": "The top is a saddle that was converged on DFT's forces, with a negative curvature along its mode. DFT relaxations from its two sides gave the structures before and after it. Those could stop at 0.05 eV/Å, so either may be a shelf and no true minimum. It's the highest point of a path of several stages, not all of which DFT followed.", "top_above_the_reactants_eV": {"covered": {"rev-vdW-DF2": 1.85, "r²SCAN+rVV10": 2.06, "optB88-vdW": 1.75, "RPBE": 1.64, "range": "0.42 eV, 23% of their mean size (0.31 eV without RPBE)"}}, "rates": {"about": "By transition-state theory, at kT/h over the highest in free energy of the top and the two sides, with no tunnelling, diffusion or count of equivalent paths. Where two fragments meet, a constant is per site, and is to be multiplied by both coverages. The adsorbate's atoms vibrate harmonically on a rigid slab, with imaginary modes and those under 50 cm⁻¹ raised to that, which understates the entropy of what is loosely bound. They leave out the layer's own vibrations and the entropy of its arrangements. The products apart have no energy here, so no rise to them is counted.", "°C": [200, 300, 400], "forward": {"rev-vdW-DF2_zero_point_change_to_the_top_eV": -0.05, "rev-vdW-DF2_prefactor_over_the_top_at_300_°C_per_s": "4.2e+13", "log10_rate_constant_per_s": {"rev-vdW-DF2": [-5.7, -2.2, 0.2], "r²SCAN+rVV10": [-7.8, -4.0, -1.3], "optB88-vdW": [-4.6, -1.3, 1.0], "RPBE": [-3.5, -0.4, 1.7], "range": [4.3, 3.6, 3.0], "range_without_RPBE": [3.2, 2.7, 2.3]}}}, "in_rev-vdW-DF2": {"apart": {"Ir(CH2CHCHCH2)(Cp)*": "Ir to 3 Ir; C to 1 Ir (×2)", "O*": "O to 3 Ir"}, "along_the_path": {"before": {"eV_against_the_top_on_the_structures_mesh": -0.25, "parting_Ir1–C7_Å": 2.27, "forming_C2–O22_Å": 2.83, "bonded": "Ir to 3 Ir; C to 1 Ir; O to 2 Ir"}, "top": {"eV_against_the_top_on_the_structures_mesh": 0.0, "parting_Ir1–C7_Å": 2.35, "forming_C2–O22_Å": 1.97, "bonded": "Ir to 3 Ir; C to 1 Ir; O to 2 Ir"}, "after": {"eV_against_the_top_on_the_structures_mesh": -0.87, "parting_Ir1–C7_Å": 2.17, "forming_C2–O22_Å": 1.44, "bonded": "Ir to 3 Ir; C to 1 Ir; O to 2 Ir"}}, "at_the_top": {"bonds_to_the_slab_Å": {"Ir1–Ir(s)": [2.6, 2.66, 2.77], "C9–Ir(s)": [2.14], "O22–Ir(s)": [1.94, 2.08]}, "own_bonds_Å": {"C2–C5": 1.39, "Ir1–C7": 2.35, "C5–C7": 1.43, "C7–C9": 1.47, "Ir1–C12": 2.21, "Ir1–C14": 2.21, "C12–C14": 1.44, "Ir1–C16": 2.2, "C14–C16": 1.43, "Ir1–C18": 2.22, "C16–C18": 1.45, "Ir1–C20": 2.26, "C12–C20": 1.43, "C18–C20": 1.43}, "bader_charge_e": 0.08, "bader_charges_e": {"Ir1": 0.35, "C2": 0.08, "C5": -0.0, "C7": -0.07, "C9": -0.11, "C12": -0.08, "C14": -0.07, "C16": -0.05, "C18": -0.05, "C20": -0.05, "O22": -0.73}, "work_function_eV": {"the_layer_alone": 6.82, "with_it": 5.22}, "wavenumbers_cm-1": "320i 60 63 76 89 95 114 124 137 169 198 246 314 322 332 342 374 412 479 534 543 546 559 707 736 799 805 821 830 861 879 901 915 917 954 974 1004 1009 1019 1041 1047 1057 1087 1102 1160 1240 1242 1333 1337 1345 1390 1406 1410 1416 1487 2976 3028 3044 3050 3061 3134 3138 3140 3149 3153 3164", "to_the_nearest_spectators_Å": ["H3–O(l) 2.37", "H19–O(l) 2.51", "H17–O(l) 2.54"]}}, "notes": ["Some of the clean face's values are from a cell of another width.", "The clean face's top is no saddle."], "doubts": ["Some of these results are doubtful; see the notes after them."], "notes_on_the_results": {"doubts": ["Past the top the new bond has formed, but the products are still joined. DFT didn't follow the rest of the way, so the barrier may be too low."]}, "run_times": ["a search for a fragment's layers with the learned potential PET-MAD (158 atoms): 4,424 s on 16 vCPUs (AMD EPYC).", "anneals by molecular dynamics, and relaxations with a learned potential, and not DFT (134 atoms): 85 s on one shared H100.", "relaxations with a learned potential, and not DFT (134 atoms): 1 s on one shared H100.", "rev-vdW-DF2 relaxation of a slab in our DFT code, 4 runs (134 atoms): 183 to 268 s each on 16 vCPUs (AMD EPYC, Intel Xeon).", "rev-vdW-DF2 single point on a slab in our DFT code, with a search for lower electronic states, 4 runs (134 to 156 atoms): 111 to 1,911 s each on 16 vCPUs (AMD EPYC, Intel Xeon).", "a search for a fragment's poses with the learned potential PET-MAD (141 atoms): 1,799 s on 16 vCPUs (AMD EPYC).", "a search for a step's saddles with the learned potential PET-MAD, 2 runs (142 to 156 atoms): 6,548 to 9,697 s each on 16 vCPUs (AMD EPYC, Intel Xeon).", "a search for a fragment's poses among spectators with the learned potential PET-MAD (155 atoms): 1,572 s on 16 vCPUs (Intel Xeon).", "rev-vdW-DF2 search for a saddle and its ends in our DFT code, with the learned potential PET-MAD choosing the steps (156 atoms): 3,472 s on 16 vCPUs (Intel Xeon).", "r²SCAN+rVV10 single point on a slab in our DFT code, with a search for lower electronic states, 2 runs (134 to 156 atoms): 823 to 1,127 s each on 16 vCPUs (Intel Xeon).", "optB88-vdW single point on a slab in our DFT code, with a search for lower electronic states, 2 runs (134 to 156 atoms): 106 to 332 s each on 16 vCPUs (AMD EPYC, Intel Xeon).", "RPBE single point on a slab in our DFT code, with a search for lower electronic states, 2 runs (134 to 156 atoms): 110 to 224 s each on 16 vCPUs (Intel Xeon).", "rev-vdW-DF2 force constants of an adsorbate by finite differences in our DFT code, 4 runs (156 atoms): 1,605 to 1,873 s each on 16 vCPUs (AMD EPYC)."]}